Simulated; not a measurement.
{"formula": "RbMgPuTe3", "space_group": "P2_1/m", "property": "Bader charges", "method": {"name": "r²SCAN+rVV10, with Bader's analysis of the density", "program": "our DFT code", "known_error": "In our tests on over 100 crystals, our DFT code's and VASP's mean charges of an element differed by 0.01 e in the median, and by about 0.3 e at most, in perchlorates, where our DFT code's match a calculation with all the electrons."}, "notes": ["Sites are numbered by element in the order of the structure's list, and are given only where an element's atoms differ by 0.05 e or more.", "A Bader charge is not an oxidation state: in a salt it's usually smaller, and in an alloy it also counts how the atoms share the space.", "Our own script averages the atoms' charges, and gives any maximum of the density on a bond between two like atoms of a non-metal or metalloid to those atoms.", "The values leave out spin–orbit coupling.", "The remaining notes are on the crystal's structure and ground state.", "A partly filled 5f shell has several states in r²SCAN, and a calculation can end in one that is up to 0.1 eV per atom above the lowest, with another gap and another ranking of the magnetic orders.", "The ground state's band edges weren't searched for again with spin–orbit coupling, so its gap with that may be too wide. The ground state's two gaps alone don't show whether spin–orbit coupling has inverted the bands.", "r²SCAN+rVV10 can choose the wrong magnetic order, or give one to a crystal that really has none."], "caution": "The crystal's structure or ground state is in some doubt; see the notes after the results.", "structure": {"cell": {"a": 9.673, "b": 4.632, "c": 10.606, "beta": 106.94}, "sites": [["Rb", "2e", 0.2114, 0.25, 0.2415], ["Mg", "2e", 0.0871, 0.25, 0.6088], ["Pu", "2e", 0.6737, 0.25, 0.1371], ["Te", "2e", 0.1063, 0.25, 0.871], ["Te", "2e", 0.5329, 0.25, 0.834], ["Te", "2e", 0.7884, 0.25, 0.4632]], "relaxed_in": "r²SCAN+rVV10", "starting_structure": "a calculated one from the Alexandria database"}, "values": {"mean_charges_e": {"Rb": 0.81, "Mg": 1.6, "Pu": 1.6, "Te": -1.34}, "charges_of_unlike_sites_e": {"Te1": -1.32, "Te2": -1.15, "Te3": -1.54}, "mean_basin_volumes_Å3": {"Rb": 30.0, "Mg": 7.1, "Pu": 23.5, "Te": 52.9}}, "ground_state": {"method": "r²SCAN+rVV10", "program": "our DFT code", "energy_above_hull_meV_per_atom": 24, "magnetic_order": "antiferromagnetic", "kind_of_order_is_decided_in_this_method": false}, "notes_on_the_results": {"notes": ["The basins leave out 3% of the cell, where the density is under 0.001 electrons per bohr³.", "The remaining notes are on the crystal's structure and ground state.", "The ground state's moments on plutonium are the spins alone, without the orbital moments that spin–orbit coupling brings. The real moments on plutonium, and their order, may be quite different, or they may vanish.", "The magnetic order is undecided, since the lowest states are too close to rank with confidence.", "The gap depends on the order: in r²SCAN+rVV10 and on the same k-points, another state, with a net moment of 5.0 μB per formula unit, has a gap that is 0.06 eV narrower.", "In r²SCAN+rVV10, a gap as narrow as this crystal's is often half the real one, or less."]}, "run_times": {"this_property": ["Our DFT code, r²SCAN+rVV10 single point with Bader charges (24 atoms, 40 k-points, spin-polarised): 2.8 min on 16 vCPUs (Intel Xeon)."]}}